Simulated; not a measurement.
{"formula": "Ag2Zn3Al3", "space_group": "C2/m", "property": "orbital make-up of the electronic states", "method": {"name": "r²SCAN, with Löwdin's projections of the states", "program": "our DFT code", "known_error": "In our tests on 61 crystals, our DFT code and VASP agreed within 0.05 eV on a centre and 1 point on a share nine times in ten, but another choice of orbitals often changes a share by 10 to 60% of itself, and typically moves a centre by 0.1 eV, or by 0.3 for an early metal's d and 0.7 for a metal's p."}, "notes": ["Our DFT code projects the states on free atoms' orbitals, made orthogonal by Löwdin's method, and our own script averages over energy, so counts and shares are approximate.", "A shell's centre is the mean energy of the middle 80% of its filled states, over all its element's atoms, and its marks are the means around their 10% and 90% points. Its count includes its share of the bonds, so a formally empty shell has one too.", "In our tests against measurement (in arXiv:1505.05245 and arXiv:2007.11150), r²SCAN put the d states of Zn and Cd 1.6 to 3.2 eV too high.", "Energies are from the Fermi level, and states are counted down to −12 eV, or −17 for Zn 3d and Al 3p. A shell may have gaps between its marks, so its centre is a mean and needn't be a level. Weight in a distant band can pull a mark far out, and the centre too.", "Densities of states are of both spins, and are converged to about 5%, except beside narrow peaks and in dips. Those at the Fermi level are averaged over about 0.1 eV, so beside a steep edge they take in its tail."], "caution": "Some of these results are doubtful; see the notes after them.", "values": {"filled_shells": {"Ag 4d": {"electrons_per_atom": 9.8, "centre_eV": -6.05, "lower_mark_eV": -7.2, "upper_mark_eV": -4.8}, "Zn 3d": {"electrons_per_atom": 10.0, "centre_eV": -8.11, "lower_mark_eV": -8.5, "upper_mark_eV": -7.4}, "Al 3p": {"electrons_per_atom": 2.8, "centre_eV": -4.24, "lower_mark_eV": -8.4, "upper_mark_eV": -1.0}}, "states_at_the_fermi_level_per_eV_per_atom": 0.26, "mean_states_per_eV_per_atom_in_ranges_from_the_fermi_level": {"−1.5 to 0 eV": 0.24, "−0.3 to 0 eV": 0.24, "0 to 0.3 eV": 0.28, "0 to 1.5 eV": 0.35}, "shares_at_the_fermi_level_percent": {"Al 3p": 42, "Ag 4d": 6, "Zn 3d": 1, "the rest": 51}, "states_at_the_fermi_level_per_eV_per_atom_of_its_element": {"Ag 4d": 0.058, "Zn 3d": 0.008, "Al 3p": 0.29}}, "structure": {"cell": {"a": 11.823, "b": 4.776, "c": 5.023, "beta": 115.59}, "sites": [["Ag", "4i", 0.2504, 0, 0.1962], ["Zn", "2a", 0, 0, 0], ["Zn", "4i", 0.1204, 0, 0.5713], ["Al", "2d", 0, 0.5, 0.5], ["Al", "4i", 0.3741, 0, 0.8407]], "relaxed_in": "r²SCAN", "starting_structure": "a calculated one from the Alexandria database"}, "ground_state": {"method": "r²SCAN", "program": "our DFT code", "energy_above_hull_meV_per_atom": 74, "magnetic_order": "none"}, "notes_on_the_results": {"notes": ["Within 1.5 eV of the Fermi level the density of states, per eV and atom and averaged over about 0.1 eV, is highest (0.40) at +1.10 eV. Within 1.5 eV of the Fermi level it is lowest (0.20) at −0.40 eV.", "The rest of the states lies in shells that aren't named, such as most elements' outer s, or in no orbital, as between the atoms. At the Fermi level it is so large that the named shells are a poor description. Most metals' empty p shells aren't projected on, so their neighbours' counts and shares take in part of that weight."]}, "run_times": {"this_property": ["Our DFT code, r²SCAN single point with density of states (8 atoms, 8×8×8 k-mesh, 15×15×15 k-mesh for the density of states): 23 s on 16 vCPUs (AMD EPYC)."]}}